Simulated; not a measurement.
{"formula": "K2AuCl4", "space_group": "P4/mmm", "property": "orbital make-up of the electronic states", "method": {"name": "r²SCAN+rVV10, with Löwdin's projections of the states", "program": "our DFT code", "known_error": "In our tests on 61 crystals, our DFT code and VASP agreed within 0.05 eV on a centre and 1 point on a share nine times in ten, but another choice of orbitals often changes a share by 10 to 60% of itself, and typically moves a centre by 0.1 eV, or by 0.3 for an early metal's d and 0.7 for a metal's p."}, "notes": ["Our DFT code projects the states on free atoms' orbitals, made orthogonal by Löwdin's method, and our own script averages over energy, so counts and shares are approximate.", "A shell's centre is the mean energy of the middle 80% of its filled states, over all its element's atoms, and its marks are the means around their 10% and 90% points. Its count includes its share of the bonds, so a formally empty shell has one too.", "Energies are from the valence-band top, and states are counted down to −12 eV, or −17 for K 3p and Cl 3p. A shell may have gaps between its marks, so its centre is a mean and needn't be a level. Weight in a distant band can pull a mark far out, and the centre too.", "The shares of the highest filled and the lowest empty state are means over any states that are degenerate with them. Those within 0.3 eV can differ, since a flatter band nearby can outweigh that state.", "The rest of the states lies in shells that aren't named, such as most elements' outer s, or in no orbital, as between the atoms. Most metals' empty p shells aren't projected on, so their neighbours' counts and shares take in part of that weight.", "These states are calculated without spin–orbit coupling, which would split Au 5d.", "The remaining notes are on the crystal's structure and ground state.", "Without a U, the gap in r²SCAN+rVV10 of a compound with moments on an open d shell can be several times too narrow.", "r²SCAN+rVV10 can choose the wrong magnetic order, or give one to a crystal that really has none."], "values": {"filled_shells": {"K 3p": {"electrons_per_atom": 6.0, "centre_eV": -12.92, "lower_mark_eV": -13.0, "upper_mark_eV": -12.8}, "Au 5d": {"electrons_per_atom": 9.3, "centre_eV": -3.85, "lower_mark_eV": -5.6, "upper_mark_eV": -1.8}, "Cl 3p": {"electrons_per_atom": 5.6, "centre_eV": -3.01, "lower_mark_eV": -5.1, "upper_mark_eV": -1.9}}, "shares_within_0.3_eV_of_the_valence_band_top_percent": {"Cl 3p": 62, "Au 5d": 34, "the rest": 3}, "shares_within_0.3_eV_of_the_conduction_band_bottom_percent": {"Cl 3p": 57, "Au 5d": 40, "the rest": 3}, "shares_of_the_highest_filled_state_percent": {"Cl 3p": 64, "Au 5d": 33, "the rest": 2}, "shares_of_the_lowest_empty_state_percent": {"Cl 3p": 56, "Au 5d": 40, "the rest": 4}}, "structure": {"cell": {"a": 7.154, "c": 3.945}, "sites": [["K", "2e", 0, 0.5, 0.5], ["Au", "1a", 0, 0, 0], ["Cl", "4j", 0.2405, 0.2405, 0]], "relaxed_in": "r²SCAN+rVV10", "starting_structure": "a calculated one from the Alexandria database"}, "ground_state": {"method": "r²SCAN+rVV10", "program": "our DFT code", "energy_above_hull_meV_per_atom": 29, "magnetic_order": "antiferromagnetic"}, "notes_on_the_results": {"notes": ["The highest energy at which K 3p holds most of the states is −12.79 eV, and the next band begins 6.70 eV above that."]}, "run_times": {"this_property": ["Our DFT code, r²SCAN+rVV10 single point with density of states (14 atoms, 5×5×5 k-mesh, 9×9×9 k-mesh for the density of states, spin-polarised): 21 s on 16 vCPUs (AMD EPYC)."]}}